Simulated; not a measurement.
{"material": "amorphous SiO₂/largely crystalline HfO₂ with an oxide layer of 50% Ca and 50% Sr", "family": "dipole layers between amorphous silica and largely crystalline hafnia", "design": {"dopant": "Sr", "codopant": "Ca", "share": 50}, "added_cations_1e14_per_cm2": {"Ca": 3.63, "Sr": 3.63}, "method": "Learned potentials made this structure. NEP89 quenched the two films, and PET-MAD relaxed them, and then, with every mass set to 25 u, melted the middle of the stack at 5000 K, held it at 3200 K for 4.5 ps, cooled it to 1400 K in 9 ps and then to 100 K, and relaxed it. r²SCAN at 500 eV (PAW, Γ point, dipole correction) then relaxed it for up to 12 steps, towards 0.12 eV/Å. Atoms tagged 0 stayed where the potentials put them, and those tagged 2 moved as one body. The undoped stacks' and crystalline oxides' values were calculated beforehand in the DFT code, with the same PAW files. A threshold shift is the vacuum step of a blank, which is the same stack with a layer of HfO₂, less this stack's.", "check_against_measurements": "This method missed its check: for six elements, differences between mean shifts were 0.32 V off, where 0.25 was allowed and predicting no change gives 0.44. That supports a large change's direction, and not its size. The other quantities are unchecked. No measured shift was compared for Ca. Measured with Sr alone, in other stacks: the most negative of five caps of unknown dose (Kirsch et al., Applied Physics Letters, 2008), whose shifts were 0.25 to 0.6 V in size (Sivasubramani et al., VLSI Symposium 2007).", "limits": "There is no silicon channel, gate metal or fixed charge, and the layer was put at the interface by hand. The potentials have no explicit long-range electrostatics. PET-MAD's energies favour large dipoles more than r²SCAN's do, so it probably exaggerates differences between layers. The slab's free faces can set its gap. The melt's height is fixed by an assumed volume for each oxide, which the added thickness mostly repeats.", "note": "This is one small glass. Its step scatters from glass to glass by 0.6 to 1.2 V, depending on the layer, so only the mean of many is a prediction. A state's shares are as the DFT code divides it among the atoms, and another division would give other shares.", "zero_of_the_shifts": "The blank only adds HfO₂ to HfO₂, which should shift nothing, yet its vacuum step lies 0.26 ± 0.05 V from that of the stack with no layer, for an unknown cause. So the zero of these shifts is unsure by about that much, and those from the blank were mostly more negative than the measured ones.", "threshold_shift_of_all_cells_V": {"mean": -1.178, "standard_error": 0.075, "cells": 127, "mean_from_the_stack_with_no_layer": -0.917}, "r2SCAN": {"vacuum_step_hafnia_less_silica_eV": 1.432, "slab_gap_eV": 2.906, "highest_filled_state_shares": {"Si": 0.0, "O": 0.95, "Hf": 0.05, "Ca": 0.0, "Sr": 0.0}, "lowest_empty_state_shares": {"Si": 0.21, "O": 0.72, "Hf": 0.0, "Ca": 0.01, "Sr": 0.06}, "threshold_shift_V": -3.284, "largest_force_left_eV_per_angstrom": 0.275, "dopants": {"Ca": {"effective_coordination_number": 4.99, "oxygen_bond_angstrom": 2.337, "share_of_its_oxygens_on_Si": 0.33, "share_of_its_oxygens_on_Hf": 0.72}, "Sr": {"effective_coordination_number": 4.92, "oxygen_bond_angstrom": 2.541, "share_of_its_oxygens_on_Si": 0.64, "share_of_its_oxygens_on_Hf": 0.45}}, "Si_O_Si_bridges": 43, "oxygens_on_one_Si": 10, "O_O_bonds": 0}, "structure_from_the_learned_potentials": {"cell_angstrom": [10.5, 10.5, 29.0], "elements": "Si Si Si O O O O O Si O O O O O O O O O Si O Si O O O Si O O O O O Si O Si O O Si Si O Si Si Si O O O Si O O O Si O O Si O Si Si O O O O O O O O Si O O O Si Si O Si Si Hf O O Hf Hf O Hf O O O O O O Hf O Hf O Hf Hf O O Hf Hf O O O O Hf O O Hf O O O O Hf Hf Hf O Hf O O O O O Hf O O O O O Hf O Hf Hf O Hf O O O Hf O Hf O O O O O Hf O O O Ca Sr O O Ca Ca O O Sr Sr O O Ca O Sr O", "tags": "1010001100100101101101001010101101011000111101100110110100011001010110001221222122211212222212121222111211211122111121211121212211112222212111211111111111111111", "positions_angstrom": [[5.879, 7.782, 11.504], [5.356, 6.507, 5.97], [4.694, 0.934, 9.586], [4.18, 5.397, 5.809], [1.628, 4.806, 5.737], [1.114, 8.47, 7.904], [4.234, 2.343, 10.267], [2.202, 3.523, 11.643], [8.049, 5.33, 6.182], [6.78, 2.412, 8.634], [10.443, 10.217, 12.954], [6.089, 2.103, 6.118], [2.906, 4.525, 8.033], [9.851, 5.0, 14.916], [0.042, 10.028, 6.105], [6.857, 2.419, 11.403], [6.332, 6.255, 11.632], [6.75, 5.894, 5.376], [2.877, 5.58, 9.262], [4.922, 0.71, 12.481], [1.043, 8.726, 6.312], [5.65, 7.917, 9.826], [2.514, 9.02, 5.752], [9.442, 9.755, 8.438], [0.004, 1.811, 9.599], [4.476, 9.098, 7.656], [3.816, 10.256, 10.217], [7.927, 3.803, 6.69], [2.429, 10.116, 12.343], [8.487, 1.21, 6.887], [0.904, 4.296, 10.941], [0.836, 1.062, 10.75], [0.017, 8.71, 9.062], [10.433, 4.611, 12.134], [3.513, 2.834, 6.096], [0.901, 10.216, 11.71], [7.304, 1.651, 10.041], [0.571, 7.324, 5.651], [4.574, 1.642, 6.469], [4.758, 7.742, 8.49], [5.786, 2.132, 12.719], [8.897, 1.534, 9.896], [6.239, 0.43, 9.917], [6.49, 2.268, 14.109], [0.358, 5.767, 6.09], [0.377, 3.358, 9.731], [0.645, 9.063, 10.522], [5.62, 6.753, 7.552], [9.351, 6.058, 8.616], [1.521, 5.616, 10.139], [8.758, 5.123, 9.751], [4.083, 9.208, 6.075], [3.983, 4.929, 10.328], [3.758, 3.536, 11.232], [9.804, 0.37, 7.309], [9.63, 7.423, 9.427], [4.896, 7.964, 5.351], [0.142, 5.61, 7.711], [4.504, 1.344, 8.074], [7.788, 9.811, 14.707], [8.485, 7.306, 14.093], [0.369, 1.413, 8.014], [4.37, 0.25, 5.651], [8.777, 6.207, 15.323], [9.456, 5.36, 5.355], [4.522, 8.518, 12.071], [3.315, 7.041, 8.656], [3.954, 10.029, 11.846], [7.246, 8.468, 14.027], [8.207, 6.273, 7.502], [3.06, 4.377, 6.41], [7.349, 2.369, 7.098], [6.39, 7.544, 18.508], [9.871, 5.167, 23.593], [6.374, 7.974, 23.648], [8.127, 10.213, 19.479], [1.124, 9.125, 23.218], [9.873, 10.417, 23.594], [8.122, 3.874, 23.222], [2.913, 0.994, 19.91], [1.123, 7.655, 21.827], [1.121, 5.131, 21.635], [2.872, 5.167, 23.589], [9.895, 3.711, 19.599], [7.978, 0.983, 17.845], [2.873, 1.291, 22.119], [2.619, 6.809, 16.254], [8.125, 9.124, 23.222], [6.37, 2.724, 23.649], [6.372, 1.288, 22.124], [1.122, 3.875, 23.217], [8.12, 2.404, 21.836], [4.902, 3.598, 17.79], [2.874, 6.541, 22.119], [8.165, 4.834, 19.538], [4.631, 10.38, 21.636], [4.758, 8.76, 17.827], [2.874, 7.977, 23.644], [4.628, 5.131, 21.637], [4.623, 3.875, 23.219], [2.862, 3.811, 19.57], [2.939, 6.328, 19.918], [1.127, 10.218, 19.416], [8.123, 7.654, 21.833], [0.981, 1.002, 17.854], [8.071, 6.314, 18.207], [8.122, 5.128, 21.639], [2.881, 7.54, 18.193], [9.812, 7.56, 18.371], [1.108, 5.457, 16.229], [4.625, 7.655, 21.831], [9.87, 1.289, 22.122], [1.043, 8.758, 17.893], [6.403, 3.765, 19.877], [7.996, 8.798, 17.854], [6.319, 6.275, 20.05], [8.122, 10.379, 21.639], [6.389, 2.352, 18.426], [6.372, 5.165, 23.596], [9.807, 1.065, 19.858], [7.08, 8.574, 12.331], [9.842, 7.011, 16.299], [1.121, 10.38, 21.635], [9.898, 2.304, 17.948], [9.876, 7.976, 23.645], [4.591, 10.202, 19.464], [4.626, 9.125, 23.22], [1.12, 2.404, 21.828], [1.132, 4.804, 19.553], [4.739, 6.282, 17.984], [6.364, 9.046, 19.837], [9.853, 6.268, 20.017], [6.374, 6.538, 22.123], [4.623, 2.406, 21.83], [9.872, 6.54, 22.121], [6.373, 10.415, 23.598], [2.874, 10.418, 23.588], [8.036, 3.505, 17.821], [2.871, 2.727, 23.643], [2.18, 4.317, 15.081], [4.616, 4.861, 19.466], [2.891, 9.045, 19.589], [9.873, 2.726, 23.646], [9.818, 9.054, 19.735], [0.606, 3.292, 14.008], [4.764, 5.81, 15.524], [5.933, 8.022, 14.84], [9.838, 2.132, 15.845], [2.935, 2.321, 17.912], [6.17, 9.988, 16.303], [1.068, 6.28, 18.19], [4.716, 3.41, 12.516], [10.022, 10.17, 15.382], [8.96, 6.538, 11.83], [0.912, 3.836, 17.571], [7.37, 5.51, 15.618], [7.963, 3.326, 15.462], [4.966, 0.912, 17.812], [6.43, 4.943, 9.645], [6.388, 1.064, 20.011]]}, "structure_after_r2SCAN": {"cell_angstrom": [10.5, 10.5, 29.0], "elements": "Si Si Si O O O O O Si O O O O O O O O O Si O Si O O O Si O O O O O Si O Si O O Si Si O Si Si Si O O O Si O O O Si O O Si O Si Si O O O O O O O O Si O O O Si Si O Si Si Hf O O Hf Hf O Hf O O O O O O Hf O Hf O Hf Hf O O Hf Hf O O O O Hf O O Hf O O O O Hf Hf Hf O Hf O O O O O Hf O O O O O Hf O Hf Hf O Hf O O O Hf O Hf O O O O O Hf O O O Ca Sr O O Ca Ca O O Sr Sr O O Ca O Sr O", "tags": "1010001100100101101101001010101101011000111101100110110100011001010110001221222122211212222212121222111211211122111121211121212211112222212111211111111111111111", "positions_angstrom": [[5.944, 7.992, 11.472], [5.356, 6.507, 5.97], [4.701, 0.946, 9.585], [4.18, 5.397, 5.809], [1.628, 4.806, 5.737], [1.114, 8.47, 7.904], [4.238, 2.366, 10.236], [2.212, 3.546, 11.609], [8.049, 5.33, 6.182], [6.78, 2.412, 8.634], [10.406, 10.356, 12.846], [6.089, 2.103, 6.118], [2.906, 4.525, 8.033], [10.323, 6.069, 14.191], [0.042, 10.028, 6.105], [6.881, 2.409, 11.406], [6.47, 6.528, 11.819], [6.75, 5.894, 5.376], [2.883, 5.592, 9.248], [4.866, 0.793, 12.477], [1.043, 8.726, 6.312], [5.628, 7.932, 9.821], [2.514, 9.02, 5.752], [9.442, 9.755, 8.438], [0.022, 1.817, 9.575], [4.476, 9.098, 7.656], [3.82, 10.28, 10.222], [7.927, 3.803, 6.69], [2.414, 10.136, 12.326], [8.487, 1.21, 6.887], [0.901, 4.271, 10.871], [0.927, 1.05, 10.636], [0.017, 8.71, 9.062], [10.372, 4.528, 12.014], [3.513, 2.834, 6.096], [0.909, 10.262, 11.669], [7.322, 1.636, 10.027], [0.571, 7.324, 5.651], [4.574, 1.642, 6.469], [4.758, 7.742, 8.49], [5.758, 2.179, 12.692], [8.918, 1.55, 9.897], [6.243, 0.438, 9.903], [6.328, 2.401, 14.132], [0.358, 5.767, 6.09], [0.426, 3.358, 9.635], [0.634, 9.046, 10.525], [5.62, 6.753, 7.552], [9.351, 6.058, 8.616], [1.522, 5.623, 10.124], [8.795, 5.133, 9.766], [4.083, 9.208, 6.075], [4.003, 4.963, 10.299], [3.752, 3.569, 11.173], [9.804, 0.37, 7.309], [9.632, 7.431, 9.397], [4.896, 7.964, 5.351], [0.142, 5.61, 7.711], [4.504, 1.344, 8.074], [7.866, 10.61, 14.117], [8.658, 8.086, 13.662], [0.369, 1.413, 8.014], [4.37, 0.25, 5.651], [9.043, 6.96, 14.816], [9.456, 5.36, 5.355], [4.524, 8.568, 12.088], [3.315, 7.041, 8.656], [3.935, 10.062, 11.856], [7.394, 9.168, 13.658], [8.207, 6.273, 7.502], [3.06, 4.377, 6.41], [7.349, 2.369, 7.098], [6.512, 8.515, 17.831], [9.982, 6.154, 22.964], [6.485, 8.961, 23.019], [8.225, 11.174, 18.852], [1.235, 10.112, 22.588], [9.984, 11.404, 22.965], [8.232, 4.862, 22.593], [3.018, 1.974, 19.289], [1.234, 8.642, 21.198], [1.232, 6.118, 21.006], [2.982, 6.155, 22.96], [10.025, 4.694, 19.033], [7.952, 1.896, 17.159], [2.984, 2.279, 21.49], [2.808, 7.865, 15.614], [8.235, 10.111, 22.593], [6.48, 3.712, 23.02], [6.482, 2.275, 21.495], [1.233, 4.862, 22.588], [8.231, 3.391, 21.206], [5.05, 4.616, 17.133], [2.984, 7.529, 21.49], [8.259, 5.798, 18.926], [4.742, 11.368, 21.007], [4.842, 9.76, 17.234], [2.984, 8.965, 23.015], [4.739, 6.119, 21.008], [4.734, 4.862, 22.59], [2.977, 4.804, 18.907], [3.094, 7.319, 19.308], [1.24, 11.19, 18.805], [8.234, 8.642, 21.204], [1.122, 1.985, 17.25], [8.164, 7.244, 17.55], [8.232, 6.115, 21.01], [3.046, 8.541, 17.585], [9.941, 8.52, 17.815], [1.375, 6.494, 15.639], [4.736, 8.643, 21.202], [9.981, 2.276, 21.492], [1.101, 9.746, 17.245], [6.489, 4.743, 19.279], [8.216, 9.748, 17.232], [6.438, 7.268, 19.395], [8.233, 11.366, 21.01], [6.46, 3.316, 17.852], [6.483, 6.152, 22.967], [9.878, 2.057, 19.19], [7.038, 9.076, 11.991], [10.0, 7.853, 15.804], [1.232, 11.368, 21.006], [10.037, 3.291, 17.434], [9.986, 8.964, 23.016], [4.68, 11.182, 18.862], [4.737, 10.112, 22.59], [1.231, 3.391, 21.199], [1.251, 5.783, 18.953], [4.847, 7.271, 17.367], [6.496, 10.014, 19.156], [9.971, 7.223, 19.384], [6.485, 7.526, 21.494], [4.734, 3.393, 21.2], [9.983, 7.527, 21.492], [6.484, 11.402, 22.969], [2.985, 11.405, 22.958], [8.167, 4.404, 17.285], [2.981, 3.715, 23.014], [2.562, 5.213, 14.715], [4.73, 5.862, 18.863], [2.966, 10.022, 18.966], [9.984, 3.714, 23.017], [9.94, 10.035, 19.157], [0.86, 3.959, 14.02], [4.889, 6.534, 15.052], [6.2, 8.703, 14.633], [9.897, 2.951, 15.33], [3.072, 3.302, 17.283], [6.263, 11.026, 15.716], [1.274, 7.254, 17.581], [4.796, 3.522, 12.388], [10.026, 10.846, 15.194], [9.33, 6.721, 11.831], [0.951, 4.802, 16.914], [7.758, 6.018, 14.929], [7.92, 3.805, 15.028], [5.016, 1.912, 17.241], [6.539, 4.843, 10.228], [6.494, 2.021, 19.399]]}, "run_times": ["melt and quench of 2 cells with the learned potential PET-MAD, 64 runs (160 atoms): 1,929 to 5,325 s each on 4 vCPUs (AMD EPYC, Intel Xeon).", "r²SCAN relaxation, 127 runs (160 atoms): 106 to 887 s each on 16 vCPUs (AMD EPYC, Intel Xeon).", "HSE06 single point, 4 runs (160 atoms): 398 to 723 s each on 16 vCPUs (AMD EPYC, Intel Xeon)."]}